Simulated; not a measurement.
{"formula": "LaGdO3", "space_group": "Pnma", "property": "Raman spectrum", "method": {"name": "harmonic modes at Γ, from force constants by displacements in r²SCAN, and Raman tensors by perturbation theory in PBEsol, with Placzek's formula for a powder's areas at 532 nm and 300 K, off resonance", "program": "The DFT code, with our own scripts for the modes, their symmetries and their areas", "known_error": "In our tests on 11 magnets with a gap, ten of them with a U, half of 62 measured Raman lines were met within 1.2%, and nine in ten within 3.8%."}, "notes": ["Strongest means of largest area. Widths aren't calculated, and a narrow line may stand taller.", "At third order the DFT code takes a magnet only in a GGA without a U, whose gap is usually far too narrow, and the response may then be several times too large. So the lines' areas, the permittivity and any longitudinal frequency are unsettled, and nothing that rests on them counts as a value.", "Only a few kinds of bond are examined in naming a mode's motion, so it may also stretch others.", "Scattering by magnons is left out.", "Wavevectors q are in the reciprocal axes of the conventional cell.", "The remaining notes are on the crystal's structure and ground state.", "The gap in r²SCAN is typically 20 to 30% too narrow, by our tests.", "r²SCAN can choose the wrong magnetic order, or give one to a crystal that really has none."], "caution": "Some of these results are doubtful; see the notes after them.", "values": {"lines_allowed_by_symmetry": 24, "strongest_line_cm-1": null, "strongest_line_percent_of_area": null, "strongest_line_efficiency_1e-9_per_cm_per_sr": null, "total_efficiency_1e-9_per_cm_per_sr": null, "lines": [{"frequency_cm-1": 75, "symmetry": "B3g", "area_percent_of_strongest": null, "kinetic_energy_and_motion": "La 74%, O 26%"}, {"frequency_cm-1": 86, "symmetry": "B1g", "area_percent_of_strongest": null, "kinetic_energy_and_motion": "O 55%, La 45%"}, {"frequency_cm-1": 93, "symmetry": "Ag", "area_percent_of_strongest": null, "kinetic_energy_and_motion": "La 73%, O 27%; stretches La–O"}, {"frequency_cm-1": 110, "symmetry": "B2g", "area_percent_of_strongest": null, "kinetic_energy_and_motion": "La 98%"}, {"frequency_cm-1": 110, "symmetry": "Ag", "area_percent_of_strongest": null, "kinetic_energy_and_motion": "La 81%, O 19%"}, {"frequency_cm-1": 145, "symmetry": "B2g", "area_percent_of_strongest": null, "kinetic_energy_and_motion": "La 96%"}, {"frequency_cm-1": 161, "symmetry": "B1g", "area_percent_of_strongest": null, "kinetic_energy_and_motion": "O 55%, La 45%; stretches La–O"}, {"frequency_cm-1": 205, "symmetry": "Ag", "area_percent_of_strongest": null, "kinetic_energy_and_motion": "O 57%, La 43%; stretches La–O"}, {"frequency_cm-1": 236, "symmetry": "B3g", "area_percent_of_strongest": null, "kinetic_energy_and_motion": "O 74%, La 26%"}, {"frequency_cm-1": 243, "symmetry": "B2g", "area_percent_of_strongest": null, "kinetic_energy_and_motion": "O 96%; stretches La–O"}, {"frequency_cm-1": 247, "symmetry": "Ag", "area_percent_of_strongest": null, "kinetic_energy_and_motion": "O 98%; stretches La–O"}, {"frequency_cm-1": 302, "symmetry": "B2g", "area_percent_of_strongest": null, "kinetic_energy_and_motion": "O 99%"}, {"frequency_cm-1": 335, "symmetry": "B1g", "area_percent_of_strongest": null, "kinetic_energy_and_motion": "O 94%; stretches La–O and Gd–O"}, {"frequency_cm-1": 353, "symmetry": "Ag", "area_percent_of_strongest": null, "kinetic_energy_and_motion": "O 100%; stretches La–O"}, {"frequency_cm-1": 368, "symmetry": "B3g", "area_percent_of_strongest": null, "kinetic_energy_and_motion": "O 100%; stretches La–O"}, {"frequency_cm-1": 368, "symmetry": "B2g", "area_percent_of_strongest": null, "kinetic_energy_and_motion": "O 99%; stretches La–O"}, {"frequency_cm-1": 412, "symmetry": "Ag", "area_percent_of_strongest": null, "kinetic_energy_and_motion": "O 99%; stretches La–O"}, {"frequency_cm-1": 414, "symmetry": "B3g", "area_percent_of_strongest": null, "kinetic_energy_and_motion": "O 100%; stretches Gd–O"}, {"frequency_cm-1": 454, "symmetry": "B1g", "area_percent_of_strongest": null, "kinetic_energy_and_motion": "O 100%; stretches Gd–O"}, {"frequency_cm-1": 463, "symmetry": "Ag", "area_percent_of_strongest": null, "kinetic_energy_and_motion": "O 100%; stretches Gd–O"}, {"frequency_cm-1": 491, "symmetry": "B2g", "area_percent_of_strongest": null, "kinetic_energy_and_motion": "O 100%; stretches La–O"}, {"frequency_cm-1": 535, "symmetry": "B1g", "area_percent_of_strongest": null, "kinetic_energy_and_motion": "O 96%; stretches Gd–O"}, {"frequency_cm-1": 594, "symmetry": "B3g", "area_percent_of_strongest": null, "kinetic_energy_and_motion": "O 100%; stretches Gd–O"}, {"frequency_cm-1": 597, "symmetry": "B2g", "area_percent_of_strongest": null, "kinetic_energy_and_motion": "O 100%; stretches Gd–O"}], "optical_modes_by_where_symmetry_allows_them": {"Raman": "7Ag + 5B1g + 7B2g + 5B3g", "infrared": "9B1u + 7B2u + 9B3u", "neither Raman nor infrared": "8Au"}, "mean_electronic_permittivity_in_PBEsol": null}, "structure": {"cell": {"a": 6.151, "b": 8.641, "c": 5.938}, "sites": [["La", "4c", 0.0491, 0.25, 0.484], ["Gd", "4a", 0, 0, 0], ["O", "4c", 0.4336, 0.25, 0.6365], ["O", "8d", 0.1914, 0.5727, 0.6894]], "relaxed_in": "r²SCAN", "starting_structure": "a guess, made by putting other elements into another crystal's structure, and relaxing or resizing it with learned potentials"}, "ground_state": {"method": "r²SCAN", "program": "dft", "energy_above_hull_meV_per_atom": 36, "magnetic_order": "antiferromagnetic", "kind_of_order_is_decided_in_this_method": false}, "notes_on_the_results": {"notes": ["By the unsettled areas, the line of largest area, at 353 cm⁻¹ and of symmetry Ag, has an efficiency of 125 × 10⁻⁹ per cm and steradian, and 15% of the area of all the lines. Together, they have 835 × 10⁻⁹ per cm and steradian.", "In the vibration at 353 cm⁻¹, with the largest move of an atom taken as 0.1 Å, the first-order changes of length include −0.01 to +0.03 Å for Gd–O (2.28 to 2.34 Å long, and changing most at 2.34) and −0.10 to +0.04 Å for La–O (2.36 to 2.82 Å long, and changing most at 2.36).", "For the three strongest lines by the unsettled areas, the sites with at least 15% of the kinetic energy are: O1 (93%) in the Ag line at 353 cm⁻¹; O2 (94%) in the B3g line at 368 cm⁻¹; O2 (55%) and La (45%) in the B1g line at 161 cm⁻¹. An element's sites are numbered in the structure's order.", "The lowest frequency is too near zero to tell whether the crystal would distort, since for such a vibration a real one under 51 cm⁻¹ can't be told from an imaginary one.", "An imaginary mode, B2u at 14i cm⁻¹, isn't Raman-active, and so isn't among the lines.", "Its harmonic spectrum, by frozen waves, has a mode of 45i cm⁻¹ at q = (1/2, 0, 1/2), so the crystal may distort at 0 K, and all of this is for the undistorted structure.", "The remaining notes are on the crystal's structure and ground state.", "Another structure of this formula, one built by analogy with a form of GdErO₃, in space group C2, lies 19 meV per atom below the crystal.", "The magnetic order is undecided, since the lowest states are too close to rank with confidence.", "The gap depends on the order: in r²SCAN and on the same k-points, another state, with a net moment of 3.5 μB per formula unit, has a gap that is 0.27 eV narrower."]}, "run_times": {"this_property": ["r²SCAN finite-difference Γ-point phonons with their ground state (20 atoms, 36 k-points, spin-polarised): 10 min on 16 vCPUs (AMD EPYC).", "PBEsol single point (20 atoms, 36 k-points, spin-polarised): 21 s on 4 vCPUs (AMD EPYC).", "PBEsol single point (20 atoms, 144 k-points, spin-polarised): 22 s on 16 vCPUs (AMD EPYC).", "PBEsol DFPT Raman tensors and χ⁽²⁾ with their ground state (20 atoms, 18 k-points, 144-point k-mesh for the field's response in a reduced basis, spin-polarised): 40 min on 16 vCPUs (Intel Xeon).", "PBEsol single point with band energies, 2 runs (20 atoms, 144 k-points, spin-polarised): 20 s (bands at 25 k-points) and 38 s (bands at 93 k-points) on 16 vCPUs (AMD EPYC).", "Together these used 14 vCPU-hours."]}}